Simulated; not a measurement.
{"layers_of": "EtCp", "formula": "C7H9", "series": "Only the coverage changes.", "abbreviations": {"EtCp": "ethylcyclopentadienyl, C7H9"}, "face": "NiAl(100)", "about": "Part of a network of reactions for the thermal atomic layer deposition of NiAl on itself. The slab was cut from the crystal at rev-vdW-DF2's lattice (a = 2.881 Å), and is 8.6 Å thick, with its lowest 57% of atoms held and Al outermost. In rev-vdW-DF2 its surface energy is 26% above that of the lowest face that was tried, (110), at chemical potentials midway between those of the film's equilibria with its two neighbouring solids. In rev-vdW-DF2's tests of this slab with Cl, CO and an adatom, a finer k-mesh than the energies' moved an energy of adsorption by up to 0.02 eV (1.4%), a wider cell (where the site was the same) by 0.007 eV (0.4%), and more held layers by 0.03 eV (1.9%), where the percentages are of those energies' mean size.", "method": "Plane-wave PAW DFT in our DFT code. rev-vdW-DF2 made the structures and vibrations, from starts that learned potentials proposed, and r²SCAN+rVV10, optB88-vdW and RPBE are single points on those structures. optB88-vdW is close kin to rev-vdW-DF2, so their agreement shows little. RPBE has no dispersion, so it binds large fragments too weakly, to the slab and to each other. A star marks what is adsorbed. Energies are electronic, with no zero-point energy unless they say so. PET-MAD ran with D3 dispersion. The slab is Al48Ni36, with its lowest 48 atoms held, in a cell of 1.00 nm² by 30 Å, with a dipole correction. Its k-mesh is 2×2 shifted for structures and 3×3 shifted for energies, which are extrapolated from a Gaussian smearing of 0.2 eV. Each energy had a search for lower electronic states. rev-vdW-DF2's also tested for a magnet, and the other methods have spin only where it found one. Each layer is the lowest that was found with every copy whole and touching the slab, and with no atom of the slab over about 1.8 Å from its site. It has to repeat with the cell, so an order that doesn't fit is missed. Copies may not come within bonding distance, of about 1.25 single bonds, except by metal, Si or B atoms, or as bare P. Nothing here tests a layer against breaking up, or against a compound of the film. The cell holds only a few copies, and some counts can't pack evenly in it. So where the binding jumps, and by how much, depends on the cell as well as on the ligand. ", "known_errors": ["Against 9 binding energies of H, O and small molecules on Ru, Rh and Ir, derived from measurements, the mean absolute error was 0.33 eV (29% of the mean size) in rev-vdW-DF2, 0.49 (43%) in r²SCAN+rVV10, 0.33 (29%) in optB88-vdW and 0.29 (25%) in RPBE. In rev-vdW-DF2, all of them were too strong. RPBE's error is mostly that of NH₃ and two alkanes, which it binds too weakly or not at all. In rev-vdW-DF2, 7 differences between them of over 0.2 eV (0.61 on average) were 25% off, and 100% had the right sign. So rev-vdW-DF2 missed our pass mark (0.2 eV and 25%, with differences under 50% off and 85% right in sign). Trends between faces are barely tested. No measured case had a halogen, a precursor or a large ligand, or was on Mo or a compound.", "Against the 7 densest layers seen in vacuum on Ru and Rh, the mean absolute error was 0.10 of a layer (17% of the mean size) in rev-vdW-DF2, 0.14 (23%) in r²SCAN+rVV10, 0.10 (17%) in optB88-vdW and 0.08 (14%) in RPBE. Ours end where one more molecule binds by under 30 kT, partly at assumed temperatures, and Cl's and Br's were 56% and 31% too dense in rev-vdW-DF2, though slow sticking may limit the measured ones. Against 2 measured falls of binding with coverage on Ru, the mean absolute error was 0.18 eV (41% of the mean size) in rev-vdW-DF2, 0.15 (34%) in r²SCAN+rVV10, 0.18 (40%) in optB88-vdW and 0.07 (16%) in RPBE. So rev-vdW-DF2 met our pass mark (20% in the layers, and 0.2 eV and 50% in the falls). No measured case was of a large ligand, or on Mo or a compound.", "For 42 random fragments and faces, a search twice as long from another seed differed by 0.010 eV a copy on average over 216 counts (4% of their mean change with coverage), and 0.24 at worst, where no atom of the slab had moved by over 0.8 Å. Where one had, it was 0.037 eV a copy on average over 69 counts (11% of their mean change with coverage), and 0.23 at worst.", "In 54 random cases with no spin in the narrower cells, VASP's r²SCAN+rVV10 gave the changes in a copy's mean energy with coverage within 0.011 eV of this program's on average (2.4% of their mean size), and 0.05 eV at worst."], "search": "At each count the learned potential PET-MAD began 80 to 96 relaxations, of ordered and random arrangements and of changes to the lowest. Another learned potential also ranked the lowest, with short anneals. DFT relaxed up to 5 of each count, and a lower one may exist.", "reaction": "7 CH4(g) → (EtCp)* + 9.5 H2(g)", "how_to_read": "A further copy's energy is the mean for those added since the row before. Structures have z from the clean slab's highest atom, and leave out H. Distances between copies leave out H.", "clean_face_in_rev-vdW-DF2": {"sides_Å": [[10.39, 0.0], [-3.99, 9.59]], "repeats_of_its_smallest_cell": 12, "work_function_eV": 4.22, "highest_atoms_Å": "Ni 2.40 8.79 -1.36; Ni 4.79 7.19 -1.37; Ni 7.19 5.59 -1.36; Ni -1.60 7.99 -1.37; Ni 0.80 6.39 -1.37; Ni 3.20 4.79 -1.37; Ni 5.59 3.20 -1.37; Ni 7.99 1.60 -1.36; Ni -0.80 4.00 -1.36; Ni 1.60 2.40 -1.36; Ni 3.99 0.80 -1.37; Ni 0.00 0.00 -1.37; Al 2.80 6.79 0.00; Al 5.19 5.19 0.00; Al 7.59 3.59 0.00; Al -1.20 5.99 0.00; Al 1.20 4.40 0.00; Al 3.60 2.80 0.00; Al 5.99 1.20 0.00; Al 4.39 9.19 0.00; Al -0.40 2.00 0.00; Al 2.00 0.40 0.00; Al 0.40 8.39 0.00; Al 6.79 7.59 0.00"}, "layers": [{"copies": 1, "per_nm²": 1.0, "each_further_copy_eV": {"rev-vdW-DF2": 4.68, "r²SCAN+rVV10": 5.46, "optB88-vdW": 4.58, "RPBE": 6.82, "range": "2.24 eV, 42% of their mean size (0.88 eV without RPBE)", "signs": "agree"}, "in_rev-vdW-DF2": {"copies_by_their_bonds": {"C to 1 Al (×4)": 1}, "bonds_to_the_slab_Å": {"C–Al": "2.03 to 2.29"}, "mean_bader_charge_e": -2.08, "work_function_eV": 3.69, "largest_move_of_a_slab_atom_Å": 0.13, "structure_Å": "C -1.14 9.40 3.55; C 0.05 10.23 3.10; C 1.18 9.49 2.45; C 2.40 10.13 2.04; C 3.47 9.01 1.88; C 2.64 7.67 1.89; C 1.21 8.12 2.17"}}, {"copies": 2, "per_nm²": 2.0, "each_further_copy_eV": {"rev-vdW-DF2": 4.88, "r²SCAN+rVV10": 5.65, "optB88-vdW": 4.75, "RPBE": 7.38, "range": "2.63 eV, 46% of their mean size (0.90 eV without RPBE)", "signs": "agree"}, "mean_of_all_copies_eV": {"rev-vdW-DF2": 4.78, "r²SCAN+rVV10": 5.56, "optB88-vdW": 4.66, "RPBE": 7.1}, "in_rev-vdW-DF2": {"copies_by_their_bonds": {"C to 1 Al (×4)": 2}, "bonds_to_the_slab_Å": {"C–Al": "2.03 to 2.37"}, "to_the_nearest_other_copy_Å": "3.71", "mean_bader_charge_e": -2.07, "work_function_eV": 3.38, "largest_move_of_a_slab_atom_Å": 0.17, "structure_Å": "C -1.16 9.41 3.48; C 0.07 10.19 3.06; C 1.18 9.43 2.41; C 2.41 10.10 1.99; C 3.49 8.99 1.84; C 2.68 7.64 1.86; C 1.26 8.06 2.17; C 9.12 2.54 3.47; C 9.38 3.98 3.06; C 8.25 4.72 2.41; C 8.40 6.11 1.99; C 6.96 6.68 1.84; C 6.02 5.41 1.86; C 6.96 4.27 2.17"}}, {"copies": 3, "per_nm²": 3.0, "each_further_copy_eV": {"rev-vdW-DF2": 5.45, "r²SCAN+rVV10": 6.17, "optB88-vdW": 5.28, "RPBE": 8.21, "range": "2.93 eV, 47% of their mean size (0.89 eV without RPBE)", "signs": "agree"}, "mean_of_all_copies_eV": {"rev-vdW-DF2": 5.0, "r²SCAN+rVV10": 5.76, "optB88-vdW": 4.87, "RPBE": 7.47}, "in_rev-vdW-DF2": {"copies_by_their_bonds": {"C to 1 Al (×4)": 2, "C to 1 Al (×5)": 1}, "bonds_to_the_slab_Å": {"C–Al": "2.02 to 2.49"}, "to_the_nearest_other_copy_Å": "3.34 to 3.57", "mean_bader_charge_e": -2.04, "work_function_eV": 3.56, "largest_move_of_a_slab_atom_Å": 0.17, "structure_Å": "C 8.38 5.67 4.47; C 9.12 5.88 3.14; C 8.27 5.71 1.87; C 7.52 4.33 1.85; C 6.11 4.64 2.14; C 5.88 6.00 2.15; C 7.11 6.76 1.85; C 0.79 0.04 4.56; C 0.06 0.40 3.25; C 0.83 1.38 2.44; C 2.18 1.20 1.97; C 2.77 2.63 1.78; C 1.50 3.58 1.79; C 0.36 2.66 2.13; C 2.49 7.65 4.48; C 2.45 6.88 3.16; C 2.49 7.74 1.89; C 3.62 8.81 1.92; C 2.98 10.09 2.20; C 1.61 10.02 2.05; C 1.17 8.60 1.81"}}, {"copies": 4, "per_nm²": 4.0, "each_further_copy_eV": {"rev-vdW-DF2": 7.9, "r²SCAN+rVV10": 8.84, "optB88-vdW": 7.63, "RPBE": 9.89, "range": "2.26 eV, 26% of their mean size (1.21 eV without RPBE)", "signs": "agree"}, "mean_of_all_copies_eV": {"rev-vdW-DF2": 5.73, "r²SCAN+rVV10": 6.53, "optB88-vdW": 5.56, "RPBE": 8.08}, "in_rev-vdW-DF2": {"copies_by_their_bonds": {"C to 1 Al": 2, "C to 1 Al (×4)": 1, "C to 1 Al (×5)": 1}, "bonds_to_the_slab_Å": {"C–Al": "2.01 to 2.49"}, "to_the_nearest_other_copy_Å": "3.32 to 3.34", "mean_bader_charge_e": -1.39, "work_function_eV": 3.68, "largest_move_of_a_slab_atom_Å": 0.19, "structure_Å": "C -2.24 3.15 4.88; C -2.37 2.34 3.56; C -1.62 3.06 2.49; C -2.12 4.28 1.98; C -0.93 5.20 1.74; C 0.31 4.24 1.74; C -0.29 2.84 2.04; C 0.99 8.63 4.45; C 0.28 8.62 3.09; C 1.22 8.52 1.88; C 2.23 9.73 1.79; C 3.65 9.11 1.84; C 3.46 7.70 2.09; C 2.13 7.32 2.00; C 2.67 4.41 6.41; C 1.95 4.19 5.07; C 2.89 3.84 3.96; C 3.97 4.67 3.52; C 4.64 4.04 2.49; C 3.96 2.78 2.19; C 2.90 2.70 3.18; C -2.58 10.04 6.09; C -3.74 10.16 5.09; C -3.72 9.06 4.07; C -3.15 9.06 2.82; C -3.24 7.72 2.21; C -3.92 6.92 3.25; C -4.20 7.72 4.32"}}, {"copies": 5, "per_nm²": 5.0, "each_further_copy_eV": {"rev-vdW-DF2": 9.13, "r²SCAN+rVV10": 10.01, "optB88-vdW": 8.99, "RPBE": 12.15, "range": "3.16 eV, 31% of their mean size (1.02 eV without RPBE)", "signs": "agree"}, "mean_of_all_copies_eV": {"rev-vdW-DF2": 6.41, "r²SCAN+rVV10": 7.23, "optB88-vdW": 6.25, "RPBE": 8.89}, "in_rev-vdW-DF2": {"copies_by_their_bonds": {"C to 1 Al (×2)": 2, "C to 1 Al": 2, "C to 1 Al (×5)": 1}, "bonds_to_the_slab_Å": {"C–Al": "2.04 to 2.46"}, "to_the_nearest_other_copy_Å": "2.70 to 3.11", "mean_bader_charge_e": -1.04, "work_function_eV": 3.41, "largest_move_of_a_slab_atom_Å": 0.24, "structure_Å": "C 6.45 2.55 5.75; C 6.42 2.93 4.26; C 7.69 2.69 3.51; C 8.11 3.23 2.21; C 9.56 2.80 2.08; C 9.90 2.16 3.29; C 8.78 2.05 4.11; C 2.39 4.14 5.97; C 2.79 5.30 5.05; C 3.44 4.84 3.78; C 4.60 5.37 3.19; C 4.99 4.59 2.07; C 4.04 3.46 2.00; C 3.08 3.71 3.02; C 1.37 0.19 6.89; C 2.42 -0.12 5.81; C 1.89 0.01 4.41; C 2.50 0.69 3.38; C 1.72 0.57 2.15; C 0.56 -0.22 2.57; C 0.69 -0.57 3.89; C -1.99 5.64 6.88; C -2.79 5.92 5.61; C -1.97 5.83 4.34; C -2.29 6.34 3.10; C -1.13 6.23 2.19; C -0.12 5.54 3.01; C -0.63 5.29 4.25; C 2.12 8.69 4.46; C 1.03 8.46 3.40; C 1.50 8.54 1.94; C 2.24 9.91 1.74; C 3.69 9.56 1.92; C 3.86 8.20 2.00; C 2.63 7.47 1.78"}}], "denser_layers": "The search stopped once further copies bound over 3.5 eV more weakly than a lone one on PET-MAD. Beyond 4 in the cell further copies bind over 3.5 eV more weakly than a lone one in rev-vdW-DF2, so those rows are forced packings. A real layer may saturate well before that.", "lower_structures": ["In rev-vdW-DF2, with 5 in the cell, a start in which a copy rose out of contact with the slab ended 0.39 eV a cell lower, so that layer is at best metastable."], "whether_the_methods_agree_on_further_copies": {"margin_eV": 0.05, "on_each_member's_sign": {"agree": 5, "disagree": 0}, "on_each_pair's_order": {"agree": 10, "disagree": 0}}, "run_times": ["a search for a fragment's layers with the learned potential PET-MAD (164 atoms): 3,290 s on 16 vCPUs (AMD EPYC).", "anneals by molecular dynamics, and relaxations with a learned potential, and not DFT, 5 runs (100 to 164 atoms): 108 to 144 s each on one shared H100.", "relaxations with a learned potential, and not DFT, 5 runs (100 to 164 atoms): 2 to 5 s each on one shared H100.", "rev-vdW-DF2 relaxation of a slab in our DFT code, 23 runs (84 to 164 atoms): 43 to 629 s each on 16 vCPUs (AMD EPYC, Intel Xeon).", "rev-vdW-DF2 single point on a slab in our DFT code, with a search for lower electronic states, 7 runs (84 to 164 atoms): 39 to 1,057 s each on 16 vCPUs (AMD EPYC, Intel Xeon).", "r²SCAN+rVV10 single point on a slab in our DFT code, with a search for lower electronic states, 6 runs (84 to 164 atoms): 134 to 511 s each on 16 vCPUs (AMD EPYC, Intel Xeon).", "optB88-vdW single point on a slab in our DFT code, with a search for lower electronic states, 6 runs (84 to 164 atoms): 45 to 180 s each on 16 vCPUs (AMD EPYC, Intel Xeon).", "RPBE single point on a slab in our DFT code, with a search for lower electronic states, 6 runs (84 to 164 atoms): 40 to 75 s each on 16 vCPUs (AMD EPYC, Intel Xeon)."]}